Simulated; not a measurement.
{"formula": "Zr2Ni", "space_group": "I4/mcm", "property": "vacancy", "of": {"defect": "Zr vacancy", "ends_as": "Ni on Zr's site beside a vacancy of Ni", "charge": 0}, "method": {"name": "r²SCAN supercell, relaxed in a fixed cell", "program": "dft", "known_error": "In 25 pure metals the vacancy's energy was 0.3 eV from the measured one on average and up to 1.1 eV off; no alloy or metallic compound was checked, and of magnetic compounds only two oxides, whose O vacancies were 0.3 and 0.9 eV too high."}, "notes": ["It is in a supercell of 48 atoms that repeats every 10.5 Å.", "In the compound the chemical potential of Zr is at most its element's, and wherever it is lower, the vacancy costs less by as much."], "structure": {"cell": {"a": 6.473, "c": 5.246}, "sites": [["Zr", "8h", 0.1644, 0.6644, 0], ["Ni", "4a", 0, 0, 0.25]], "relaxed_in": "r²SCAN", "starting_structure": "a measured one from the Crystallography Open Database"}, "values": {"formation_energy_with_its_atom_put_in_its_element_eV": 2.42, "the_same_with_no_atom_moved_eV": 3.28, "element_as": "ω-Zr (space group P6/mmm, lower in r²SCAN than its usual form)", "change_of_net_moment_muB": 0.0}, "ground_state": {"method": "r²SCAN", "program": "dft", "energy_above_hull_meV_per_atom": 0, "magnetic_order": "none"}, "notes_on_the_results": {"notes": ["Relaxing moves the nearest atoms: 4 Ni by 0.04 to 2.47 Å inwards; 3 Zr by 0.19 to 0.36 Å inwards. That counts only the distance from the site, and the whole move is up to 3.00 Å. One Ni atom moves into the empty site and leaves its own, so the defect is an antisite beside a vacancy of Ni. The distances that shorten by 0.4 Å or more, to under 3.6 Å, are 1 Ni–Zr from 4.62 to 2.64 Å, 1 Ni–Zr from 4.62 to 2.86 Å, 1 Ni–Ni from 5.28 to 2.59 Å, 2 Ni–Zr from 5.95 to 3.17 Å, 1 Ni–Ni from 4.58 to 2.65 Å, 2 Ni–Zr from 4.62 to 3.30 Å and 1 more, which may include new bonds.", "A learned potential (PET-OMat) gave DFT its first guess. It also pushed the atoms around this vacancy to look for other minima, and the lowest that it reached in that way led DFT to the form that counts. Such a search can miss a still lower one. Also relaxed: the same site from its first guess, 0.42 eV higher (its largest move is Zr's 1.51 Å and its shortest new contact is Ni–Zr at 3.37 Å). That comparison is only on the relaxation's coarser k-points."]}, "run_times": {"this_property": ["The learned potential PET-OMat, relaxations of a supercell with a vacancy (47 atoms, 1 defect position): 21 s on 16 vCPUs (AMD EPYC).", "r²SCAN relaxation in a fixed cell, 4 runs (3×3×3 k-mesh): from 83 s (47 atoms, 4 steps) to 99 s (47 atoms, 9 steps) on 16 vCPUs (AMD EPYC), summing to 6.0 min.", "r²SCAN single point, 8 runs (47 atoms): from 28 s (3×3×3 k-mesh) to 3.1 min (192 k-points) on 16 vCPUs (AMD EPYC), summing to 16 min.", "r²SCAN single point, 2 runs (6 atoms): 6 s (6×6×6 k-mesh) and 17 s (1,536 k-points) on 4 vCPUs (AMD EPYC).", "Together these used 5.9 vCPU-hours.", "Its runs, timed or not, include those on the perfect crystal, but not any shared ones behind its element's energy."]}}